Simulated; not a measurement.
{"formula": "Fr2KYbI6", "space_group": "Fm-3m", "property": "effective masses", "method": {"name": "r²SCAN+rVV10 without spin–orbit coupling or phonons, as the bare bands' conductivity masses, averaged over each edge's carriers at 300 K", "program": "The DFT code and BoltzTraP2 26.3.1", "known_error": "Our tests don't cover masses that fail their checks, or that are from a gap under 0.1 eV."}, "notes": ["Carrier masses, by BoltzTraP2 on the DFT code's bands in r²SCAN+rVV10 without spin–orbit coupling, whose gap is 0.05 eV. They are averaged over the carriers in all of a band edge's valleys at 300 K, with one relaxation time, and over magnetic domains. The figures in these notes are only a guide, and aren't given as values.", "The remaining notes are on the crystal's structure and ground state.", "Nearly all the compounds of Fr from which the hull is built are copies of like elements' compounds, so a missing competing phase is likelier than usual.", "r²SCAN binds trivalent Yb too weakly, by about 0.6 eV for each Yb atom beyond its usual error, and divalent YbCl₂ by 0.4, in our tests against measurement. It also puts Yb's filled 4f levels too high, which narrows the gap of a compound of divalent Yb or closes it.", "Beside the open 4f shell of trivalent Ce, Eu or Yb, the gap in r²SCAN+rVV10 usually opens at the 4f levels, and was 4 to 8 times too narrow in our tests on five oxides.", "r²SCAN+rVV10 can choose the wrong magnetic order, or give one to a crystal that really has none."], "caution": "Some of these results are doubtful; see the notes after them.", "structure": {"cell": {"a": 12.474}, "sites": [["Fr", "8c", 0.25, 0.25, 0.25], ["K", "4a", 0, 0, 0], ["Yb", "4b", 0.5, 0.5, 0.5], ["I", "24e", 0.2618, 0, 0]], "relaxed_in": "r²SCAN+rVV10", "starting_structure": "a guess, made by putting other elements into another crystal's structure, with its cell estimated from like compounds, by learned potentials and a fit to DFT's volumes"}, "values": {"electron_mass_mₑ": null, "hole_mass_mₑ": null}, "ground_state": {"method": "r²SCAN+rVV10", "program": "dft", "energy_above_hull_meV_per_atom": 35, "magnetic_order": "antiferromagnetic", "kind_of_order_is_decided_in_this_method": false}, "notes_on_the_results": {"notes": ["Electrons: 23.7 mₑ in all directions. Their density-of-states mass, with all bands and valleys, is 6.98 mₑ. At the edge's own wavevector, the next band of its spin lies 4.27 eV higher. Among the states within 0.1 eV of the edge, that vertical distance falls to about 3.98 eV.", "Holes: 1.74 mₑ in all directions. Their density-of-states mass, with all bands and valleys, is 4.50 mₑ. At the edge's own wavevector, the next band of its spin lies 0.02 eV lower. Among the states within 0.1 eV of the edge, that vertical distance falls to zero.", "The magnetic cell is twice as large as the crystal's primitive cell. That folds the bands, so the next band can be the same one, brought from another wavevector.", "With a gap under 0.1 eV the masses are unsure, since a slight error in the levels could close it, or change a light mass greatly.", "The remaining notes are on the crystal's structure and ground state.", "The magnetic order is undecided, since the lowest states are too close to rank with confidence. The spins lie 8.8 Å or more apart and hardly couple, so they would be paramagnetic at all but the lowest temperatures.", "A distortion to a lower symmetry strains the crystal by up to 1.6% and shifts atoms by up to 0.01 Å, which is averaged out in the structure that is given."]}, "run_times": {"this_property": ["r²SCAN+rVV10 single point with band energies, 6 runs (20 atoms, 108 k-points, spin-polarised): from 3.8 min (bands at 10 k-points) to 17 min (bands at 320 k-points) on 16 vCPUs (Intel Xeon), summing to 63 min.", "BoltzTraP2, band interpolation and Boltzmann transport (20 atoms, 26 bands, 580 irreducible k-points): 8 s on 4 vCPUs (AMD EPYC).", "Together these used 17 vCPU-hours."]}}